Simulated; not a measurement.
{"material": "amorphous Si₀.₉Ge₀.₁O₂ on InGaAs₂", "family": "amorphous insulators on silicon, germanium and other cubic channels", "design": {"channel": "InGaAs2", "host": "Si", "guest": "Ge", "share": 0.1, "nitrogen": 0}, "what": "one periodic stack of amorphous Si₀.₉Ge₀.₁O₂ and InGaAs₂(001), with two interfaces", "formula": "Ga24In24As40Ge5O118Si48", "method": "A stack is periodic, with two abrupt interfaces on InGaAs₂(001), and has no native oxide, interlayer, hydrogen or fixed charge. Both of the channel's faces end in Ga and In. The insulator has just enough extra anions to take the electrons of the faces' cut bonds. The channel is an unstrained, ordered cell of eight atoms, and not a random alloy. The insulator was melted and quenched between the faces by the learned potential PET-MAD, with every mass set to 25 u, under restraints that keep the channel whole, its back bonds free of anions, the anions apart and the film unpolarised. Then r²SCAN relaxed it for up to about eight steps at one k-point, with the channel's inner planes held, and lined up the two sides by the potentials at their atoms. The insulator's edges are medians over 6 cells of the glass alone, which PET-MAD quenched and r²SCAN relaxed. They are from PBE0 with 1/ε∞ of exact exchange, in one snapshot of PET-MAD's zero-point and 300 K vibrations. The channel's edges are HSE06's at r²SCAN's lattice, with the valence edge raised as spin–orbit coupling raises r²SCAN's. The code is our DFT code, but for the channel's lattice and spin–orbit shift and the glass's ε∞, which are VASP's.", "check_against_measurements": {"summary": "This method failed its check, against internal photoemission from one group on 12 channels and photoemission from seven groups on silicon. Between channels, a change in the insulator's conduction edge over the channel's valence edge was 0.68 eV off (root mean square), where 0.5 was allowed and predicting no change gives 0.70. A change of insulator was 0.69 eV off for electrons, against 0.64, and 0.87 for holes, against 0.92. Without silica, both were about twice as far off as predicting no change. Against internal photoemission, the conduction edges of insulators other than silica lay 0.5 eV too low on silicon, on average, and 0.5 eV too high on germanium. Barriers for holes were 0.7 eV too high on average, and Al₂O₃'s and HfO₂'s on silicon 0.9 to 2.3 eV too high. Nine of the alloy channels weren't compared, SiGe among them. The channel's gap, which the barrier for electrons subtracts, is unchecked, as are the density, the permittivity and the bonds.", "properties": {}}, "caveats": ["The potential feels no long-range field, and it sets where the ions near the interface end up, and so the interface's dipole. Melting eight pairs again in r²SCAN moved their mean barriers by up to 0.7 eV, and the standard errors leave that out.", "A stack has a gap if r²SCAN gives it over 0.3 eV at its one k-point. The others are averaged in, and the mean is unsound if they are the majority.", "By our own rule, a cell is partly crystallised if its cations' strongest Bragg peak is over half a perfect crystal's. Glassy ones have 0.15 to 0.4 of it, and some lie between.", "The hybrid's gaps of these glasses can miss those of real films by about 2 eV either way. Silica's is 9.9 eV against a measured 8.9 (Afanas'ev and Stesmans, 2000)."], "this_stack": {"electron_barrier_ev": 4.546, "hole_barrier_ev": 4.175, "r2scan_gap_at_one_k_point_ev": 0.074}, "mean_of_all_stacks": {"electron_barrier_ev": 4.297, "hole_barrier_ev": 4.426, "percent_with_a_gap": 50.0}, "partly_crystallised": false, "strongest_bragg_peak_of_the_cations": 0.19, "mean_atom_of_the_channel_faces": {"bonds_to_insulator_anions": 2.125, "bonds_to_insulator_cations": 0.188, "bonds_along_the_face": 0.0, "share_with_under_four_bonds": 0.062}, "largest_force_left_ev_angstrom": 0.112, "quench_ps": 13.8, "structure_from_learned_potential": {"lattice_angstrom": [[11.782, 0.0, 0.0], [0.0, 11.782, 0.0], [0.0, 0.0, 35.619]], "sites_fractional": [["Ga", 0.022, 0.0123, 0.4072], ["In", 0.3026, 0.2744, 0.4128], ["Ga", 0.0197, 0.5227, 0.406], ["In", 0.2352, 0.7591, 0.4246], ["Ga", 0.4863, 0.9898, 0.4172], ["In", 0.7405, 0.2549, 0.401], ["Ga", 0.5054, 0.5181, 0.4061], ["In", 0.7384, 0.7033, 0.4184], ["As", 0.1318, 0.3745, 0.3752], ["As", 0.4069, 0.1315, 0.3689], ["As", 0.1195, 0.8674, 0.3706], ["As", 0.3723, 0.6429, 0.3744], ["As", 0.6118, 0.3876, 0.3641], ["As", 0.8925, 0.1317, 0.3695], ["As", 0.6168, 0.8634, 0.3788], ["As", 0.8862, 0.6305, 0.367], ["Ga", 0.0074, 0.2567, 0.3302], ["In", 0.2557, 0.0046, 0.3335], ["Ga", 0.0024, 0.7524, 0.3292], ["In", 0.2545, 0.5068, 0.3315], ["Ga", 0.5059, 0.2529, 0.3269], ["In", 0.7449, 0.9936, 0.3336], ["Ga", 0.5003, 0.7538, 0.3328], ["In", 0.7563, 0.5065, 0.3277], ["As", 0.1151, 0.125, 0.2894], ["As", 0.385, 0.375, 0.2894], ["As", 0.1151, 0.625, 0.2894], ["As", 0.385, 0.875, 0.2894], ["As", 0.6151, 0.125, 0.2894], ["As", 0.885, 0.375, 0.2894], ["As", 0.6151, 0.625, 0.2894], ["As", 0.885, 0.875, 0.2894], ["Ga", 0.0, 0.0, 0.2481], ["In", 0.25, 0.25, 0.2481], ["Ga", 0.0, 0.5, 0.2481], ["In", 0.25, 0.75, 0.2481], ["Ga", 0.5, 0.0, 0.2481], ["In", 0.75, 0.25, 0.2481], ["Ga", 0.5, 0.5, 0.2481], ["In", 0.75, 0.75, 0.2481], ["As", 0.1151, 0.375, 0.2067], ["As", 0.385, 0.125, 0.2067], ["As", 0.1151, 0.875, 0.2067], ["As", 0.385, 0.625, 0.2067], ["As", 0.6151, 0.375, 0.2067], ["As", 0.885, 0.125, 0.2067], ["As", 0.6151, 0.875, 0.2067], ["As", 0.885, 0.625, 0.2067], ["Ga", 0.0, 0.25, 0.1654], ["In", 0.25, 0.0, 0.1654], ["Ga", 0.0, 0.75, 0.1654], ["In", 0.25, 0.5, 0.1654], ["Ga", 0.5, 0.25, 0.1654], ["In", 0.75, 0.0, 0.1654], ["Ga", 0.5, 0.75, 0.1654], ["In", 0.75, 0.5, 0.1654], ["As", 0.1151, 0.125, 0.124], ["As", 0.385, 0.375, 0.124], ["As", 0.1151, 0.625, 0.124], ["As", 0.385, 0.875, 0.124], ["As", 0.6151, 0.125, 0.124], ["As", 0.885, 0.375, 0.124], ["As", 0.6151, 0.625, 0.124], ["As", 0.885, 0.875, 0.124], ["Ga", 0.001, 0.9977, 0.0831], ["In", 0.2582, 0.2457, 0.0845], ["Ga", 0.0008, 0.5007, 0.0824], ["In", 0.2602, 0.7416, 0.0823], ["Ga", 0.5014, 0.9989, 0.0821], ["In", 0.749, 0.2547, 0.083], ["Ga", 0.4955, 0.502, 0.0819], ["In", 0.747, 0.7568, 0.0806], ["As", 0.1195, 0.3661, 0.0468], ["As", 0.3903, 0.1319, 0.0398], ["As", 0.1376, 0.8837, 0.0438], ["As", 0.3768, 0.6109, 0.0372], ["As", 0.6334, 0.4004, 0.0402], ["As", 0.8636, 0.1069, 0.0462], ["As", 0.6166, 0.8889, 0.0389], ["As", 0.8958, 0.638, 0.0407], ["Ga", 0.9958, 0.2275, 0.0141], ["In", 0.246, 0.0175, 0.9953], ["Ga", 0.0063, 0.7792, 0.0028], ["In", 0.2078, 0.4927, 0.9944], ["Ga", 0.533, 0.2517, 0.0075], ["In", 0.7476, 0.0144, 0.9853], ["Ga", 0.5129, 0.741, 0.0033], ["In", 0.7573, 0.5397, 0.9935], ["Si", 0.6977, 0.8179, 0.8198], ["Si", 0.0865, 0.8194, 0.9232], ["O", 0.2336, 0.7995, 0.7044], ["Si", 0.4243, 0.424, 0.4808], ["Si", 0.2778, 0.9297, 0.7006], ["Si", 0.0995, 0.6324, 0.5412], ["O", 0.4002, 0.7016, 0.5433], ["Si", 0.7617, 0.2974, 0.8738], ["O", 0.4781, 0.9397, 0.8894], ["Ge", 0.2376, 0.3063, 0.536], ["Si", 0.2821, 0.7587, 0.8704], ["Si", 0.7732, 0.4612, 0.5469], ["O", 0.0118, 0.521, 0.8337], ["O", 0.9308, 0.8643, 0.5816], ["O", 0.0609, 0.4977, 0.9653], ["O", 0.4465, 0.4787, 0.7692], ["O", 0.6936, 0.922, 0.79], ["O", 0.0079, 0.6486, 0.5076], ["Si", 0.989, 0.3508, 0.6847], ["O", 0.4885, 0.3098, 0.5602], ["O", 0.2508, 0.4254, 0.7383], ["O", 0.9142, 0.3339, 0.9898], ["Si", 0.1246, 0.0609, 0.5176], ["Si", 0.9541, 0.4182, 0.9559], ["Si", 0.278, 0.3567, 0.8741], ["O", 0.2027, 0.163, 0.5331], ["Si", 0.9702, 0.3132, 0.7636], ["O", 0.3475, 0.8439, 0.8413], ["O", 0.7061, 0.5615, 0.5229], ["Si", 0.2547, 0.0472, 0.4471], ["O", 0.8581, 0.2013, 0.8785], ["O", 0.7026, 0.3441, 0.547], ["Si", 0.8225, 0.8815, 0.555], ["O", 0.9375, 0.4785, 0.6918], ["O", 0.6345, 0.2197, 0.4419], ["O", 0.4278, 0.7409, 0.9603], ["Si", 0.4575, 0.3076, 0.6785], ["Si", 0.6798, 0.7753, 0.9413], ["Si", 0.4404, 0.0499, 0.7139], ["O", 0.1117, 0.9028, 0.6187], ["O", 0.0815, 0.2532, 0.7822], ["O", 0.0811, 0.6522, 0.4347], ["O", 0.5479, 0.3828, 0.4942], ["O", 0.1122, 0.3734, 0.522], ["O", 0.8038, 0.5114, 0.8053], ["O", 0.5311, 0.3892, 0.7064], ["Si", 0.0212, 0.4087, 0.5539], ["O", 0.2575, 0.3152, 0.8303], ["O", 0.1555, 0.0877, 0.4173], ["Si", 0.4089, 0.0274, 0.9162], ["Si", 0.7153, 0.2604, 0.7925], ["Si", 0.9698, 0.5497, 0.7301], ["O", 0.2114, 0.8158, 0.9042], ["O", 0.4908, 0.1404, 0.9125], ["O", 0.0607, 0.1254, 0.9], ["Si", 0.235, 0.435, 0.6932], ["O", 0.8282, 0.4171, 0.8698], ["O", 0.1884, 0.0018, 0.6765], ["O", 0.9962, 0.4494, 0.7607], ["Si", 0.8771, 0.5192, 0.8443], ["Si", 0.7017, 0.6431, 0.5612], ["Si", 0.5847, 0.3008, 0.5288], ["O", 0.3793, 0.9986, 0.9589], ["O", 0.8611, 0.6221, 0.7436], ["Si", 0.3316, 0.6557, 0.5072], ["Si", 0.9858, 0.2381, 0.89], ["O", 0.621, 0.584, 0.429], ["O", 0.9453, 0.2771, 0.6496], ["O", 0.0767, 0.1071, 0.9867], ["O", 0.3189, 0.0145, 0.735], ["O", 0.326, 0.348, 0.4993], ["O", 0.6304, 0.3391, 0.7687], ["O", 0.898, 0.4211, 0.5347], ["Si", 0.4698, 0.6736, 0.9234], ["Si", 0.3131, 0.514, 0.7668], ["Si", 0.1392, 0.2437, 0.823], ["O", 0.2438, 0.5156, 0.8048], ["O", 0.6725, 0.2818, 0.9081], ["O", 0.2025, 0.4711, 0.8797], ["Si", 0.0669, 0.8692, 0.578], ["O", 0.9358, 0.9675, 0.4459], ["Si", 0.4239, 0.4228, 0.9331], ["Ge", 0.154, 0.5496, 0.8417], ["Si", 0.19, 0.1258, 0.8837], ["O", 0.7933, 0.8367, 0.8523], ["O", 0.2984, 0.6403, 0.7485], ["O", 0.1148, 0.7491, 0.5638], ["O", 0.4143, 0.4094, 0.4343], ["O", 0.9891, 0.3342, 0.9212], ["O", 0.902, 0.1273, 0.5962], ["O", 0.9916, 0.802, 0.8901], ["O", 0.4943, 0.5396, 0.9331], ["Si", 0.8623, 0.76, 0.8833], ["O", 0.1739, 0.118, 0.8379], ["O", 0.5993, 0.1723, 0.5134], ["Si", 0.21, 0.6663, 0.7147], ["O", 0.3316, 0.3597, 0.6743], ["O", 0.5913, 0.725, 0.9104], ["Si", 0.6004, 0.0202, 0.7833], ["O", 0.6755, 0.1334, 0.7838], ["O", 0.3017, 0.749, 0.4762], ["O", 0.963, 0.2705, 0.7206], ["O", 0.6592, 0.9051, 0.9513], ["O", 0.077, 0.6376, 0.7253], ["O", 0.3787, 0.6781, 0.8892], ["O", 0.4533, 0.1755, 0.6945], ["Si", 0.6454, 0.1217, 0.4734], ["O", 0.3071, 0.0075, 0.6129], ["O", 0.1099, 0.1317, 0.6222], ["O", 0.072, 0.7355, 0.9585], ["O", 0.3293, 0.1586, 0.4546], ["O", 0.1057, 0.9678, 0.5496], ["Si", 0.563, 0.4391, 0.748], ["O", 0.627, 0.1642, 0.9733], ["O", 0.7814, 0.0974, 0.4782], ["O", 0.8632, 0.7197, 0.4572], ["O", 0.806, 0.7581, 0.9246], ["O", 0.4029, 0.7648, 0.6137], ["O", 0.5439, 0.0189, 0.7412], ["O", 0.4182, 0.5331, 0.5955], ["O", 0.2184, 0.5936, 0.5231], ["O", 0.6519, 0.545, 0.7484], ["O", 0.236, 0.2489, 0.8983], ["O", 0.5731, 0.0137, 0.4587], ["O", 0.1224, 0.3738, 0.6786], ["O", 0.0427, 0.2907, 0.8517], ["O", 0.0816, 0.9489, 0.9396], ["O", 0.7379, 0.9751, 0.5744], ["O", 0.3098, 0.4225, 0.9559], ["O", 0.9992, 0.0992, 0.5022], ["Si", 0.5805, 0.2196, 0.9338], ["O", 0.773, 0.5434, 0.5848], ["O", 0.9274, 0.9128, 0.9903], ["O", 0.5003, 0.0033, 0.8151], ["O", 0.1851, 0.6918, 0.8468], ["O", 0.8543, 0.6351, 0.8659], ["O", 0.4103, 0.9458, 0.6815], ["O", 0.76, 0.7619, 0.5517], ["O", 0.6788, 0.1226, 0.6396], ["Si", 0.1821, 0.0152, 0.6311], ["O", 0.8499, 0.2803, 0.7832], ["O", 0.689, 0.2809, 0.8362], ["O", 0.1925, 0.9967, 0.4839], ["O", 0.3351, 0.9455, 0.4284], ["O", 0.5843, 0.6714, 0.5812], ["Ge", 0.7665, 0.0796, 0.6074], ["O", 0.2391, 0.5707, 0.6822], ["O", 0.4055, 0.3841, 0.8892], ["Si", 0.8949, 0.0221, 0.485], ["O", 0.4089, 0.5573, 0.4877], ["Ge", 0.4201, 0.3836, 0.5961], ["O", 0.6595, 0.6908, 0.9791], ["Si", 0.9669, 0.6348, 0.4647], ["Si", 0.7577, 0.596, 0.7727], ["Si", 0.9873, 0.0162, 0.965], ["O", 0.5058, 0.3238, 0.954], ["Si", 0.9994, 0.21, 0.6143], ["O", 0.2804, 0.3452, 0.5817], ["Ge", 0.442, 0.9236, 0.6189], ["O", 0.8406, 0.4925, 0.9468], ["O", 0.5715, 0.8079, 0.8376], ["Si", 0.4731, 0.901, 0.8457], ["O", 0.8621, 0.9224, 0.5141], ["O", 0.9388, 0.5052, 0.4497], ["Si", 0.4466, 0.6679, 0.5851], ["O", 0.0273, 0.3089, 0.5845], ["O", 0.056, 0.5334, 0.5695], ["O", 0.4937, 0.3219, 0.6343], ["O", 0.7212, 0.7095, 0.7937], ["O", 0.8768, 0.0814, 0.9506], ["O", 0.2859, 0.0385, 0.8953]]}, "structure_after_r2scan": {"lattice_angstrom": [[11.782, 0.0, 0.0], [0.0, 11.782, 0.0], [0.0, 0.0, 35.619]], "sites_fractional": [["Ga", 0.0176, 0.0061, 0.4076], ["In", 0.2944, 0.2607, 0.4154], ["Ga", 0.0166, 0.5187, 0.4075], ["In", 0.233, 0.7519, 0.4263], ["Ga", 0.4781, 0.984, 0.4185], ["In", 0.7403, 0.25, 0.4058], ["Ga", 0.5019, 0.5085, 0.4083], ["In", 0.7312, 0.698, 0.4208], ["As", 0.1289, 0.37, 0.3765], ["As", 0.4017, 0.1241, 0.3691], ["As", 0.1176, 0.8612, 0.3714], ["As", 0.3716, 0.6376, 0.3757], ["As", 0.6125, 0.381, 0.3666], ["As", 0.8898, 0.1301, 0.3709], ["As", 0.6138, 0.8598, 0.3791], ["As", 0.8833, 0.6275, 0.3679], ["Ga", 0.0051, 0.2554, 0.3313], ["In", 0.2506, 0.9996, 0.3335], ["Ga", 0.9991, 0.7501, 0.3296], ["In", 0.2518, 0.5037, 0.3327], ["Ga", 0.5033, 0.2505, 0.3283], ["In", 0.7427, 0.9919, 0.3344], ["Ga", 0.498, 0.7504, 0.3335], ["In", 0.7521, 0.503, 0.3288], ["As", 0.1151, 0.125, 0.2894], ["As", 0.385, 0.375, 0.2894], ["As", 0.1151, 0.625, 0.2894], ["As", 0.385, 0.875, 0.2894], ["As", 0.6151, 0.125, 0.2894], ["As", 0.885, 0.375, 0.2894], ["As", 0.6151, 0.625, 0.2894], ["As", 0.885, 0.875, 0.2894], ["Ga", 0.0, 0.0, 0.2481], ["In", 0.25, 0.25, 0.2481], ["Ga", 0.0, 0.5, 0.2481], ["In", 0.25, 0.75, 0.2481], ["Ga", 0.5, 0.0, 0.2481], ["In", 0.75, 0.25, 0.2481], ["Ga", 0.5, 0.5, 0.2481], ["In", 0.75, 0.75, 0.2481], ["As", 0.1151, 0.375, 0.2067], ["As", 0.385, 0.125, 0.2067], ["As", 0.1151, 0.875, 0.2067], ["As", 0.385, 0.625, 0.2067], ["As", 0.6151, 0.375, 0.2067], ["As", 0.885, 0.125, 0.2067], ["As", 0.6151, 0.875, 0.2067], ["As", 0.885, 0.625, 0.2067], ["Ga", 0.0, 0.25, 0.1654], ["In", 0.25, 0.0, 0.1654], ["Ga", 0.0, 0.75, 0.1654], ["In", 0.25, 0.5, 0.1654], ["Ga", 0.5, 0.25, 0.1654], ["In", 0.75, 0.0, 0.1654], ["Ga", 0.5, 0.75, 0.1654], ["In", 0.75, 0.5, 0.1654], ["As", 0.1151, 0.125, 0.124], ["As", 0.385, 0.375, 0.124], ["As", 0.1151, 0.625, 0.124], ["As", 0.385, 0.875, 0.124], ["As", 0.6151, 0.125, 0.124], ["As", 0.885, 0.375, 0.124], ["As", 0.6151, 0.625, 0.124], ["As", 0.885, 0.875, 0.124], ["Ga", 0.9987, 0.9981, 0.0833], ["In", 0.2564, 0.247, 0.0841], ["Ga", 0.9979, 0.5014, 0.0826], ["In", 0.2586, 0.7427, 0.082], ["Ga", 0.4973, 0.0016, 0.0819], ["In", 0.7456, 0.2574, 0.0828], ["Ga", 0.4929, 0.5019, 0.0818], ["In", 0.7449, 0.7576, 0.0805], ["As", 0.1096, 0.3618, 0.0471], ["As", 0.3797, 0.1252, 0.0387], ["As", 0.1288, 0.8791, 0.0435], ["As", 0.3678, 0.6039, 0.0373], ["As", 0.6235, 0.3951, 0.0392], ["As", 0.8527, 0.0997, 0.0476], ["As", 0.6075, 0.8844, 0.0387], ["As", 0.8867, 0.6317, 0.0404], ["Ga", 0.9825, 0.2227, 0.0154], ["In", 0.2308, 0.0099, 0.9934], ["Ga", 0.9935, 0.7736, 0.0032], ["In", 0.1927, 0.4874, 0.9937], ["Ga", 0.5197, 0.2463, 0.0068], ["In", 0.7304, 0.0054, 0.9849], ["Ga", 0.5012, 0.7339, 0.0033], ["In", 0.7449, 0.5329, 0.9933], ["Si", 0.6759, 0.8029, 0.8187], ["Si", 0.0684, 0.8156, 0.9236], ["O", 0.2115, 0.7901, 0.7039], ["Si", 0.4145, 0.4068, 0.4815], ["Si", 0.2568, 0.9195, 0.6998], ["Si", 0.0897, 0.6162, 0.5431], ["O", 0.3918, 0.6844, 0.5448], ["Si", 0.747, 0.2918, 0.8744], ["O", 0.4611, 0.9274, 0.8892], ["Ge", 0.2234, 0.2857, 0.5344], ["Si", 0.2607, 0.7489, 0.871], ["Si", 0.7612, 0.4485, 0.5449], ["O", 0.001, 0.503, 0.8314], ["O", 0.9114, 0.8328, 0.5755], ["O", 0.0408, 0.4919, 0.9676], ["O", 0.4287, 0.468, 0.7651], ["O", 0.6699, 0.9064, 0.789], ["O", 0.0011, 0.6428, 0.5093], ["Si", 0.9741, 0.3384, 0.6833], ["O", 0.478, 0.2862, 0.5606], ["O", 0.2236, 0.4205, 0.7397], ["O", 0.8981, 0.3277, 0.9915], ["Si", 0.1124, 0.0393, 0.5176], ["Si", 0.9379, 0.4089, 0.9566], ["Si", 0.2596, 0.3478, 0.8731], ["O", 0.1891, 0.1422, 0.5337], ["Si", 0.9478, 0.3013, 0.7621], ["O", 0.3275, 0.8317, 0.8417], ["O", 0.6843, 0.5433, 0.522], ["Si", 0.249, 0.0332, 0.4482], ["O", 0.8402, 0.1937, 0.8814], ["O", 0.6912, 0.3312, 0.5487], ["Si", 0.8005, 0.8643, 0.5518], ["O", 0.9251, 0.4675, 0.69], ["O", 0.6181, 0.2048, 0.4409], ["O", 0.4108, 0.733, 0.9613], ["Si", 0.4409, 0.2941, 0.6786], ["Si", 0.6622, 0.7645, 0.9404], ["Si", 0.4177, 0.038, 0.714], ["O", 0.0713, 0.8934, 0.6193], ["O", 0.0567, 0.2416, 0.7823], ["O", 0.0762, 0.6479, 0.4364], ["O", 0.5371, 0.3637, 0.4951], ["O", 0.0989, 0.3527, 0.5198], ["O", 0.7899, 0.502, 0.8057], ["O", 0.5248, 0.3694, 0.7051], ["Si", 0.0056, 0.3903, 0.5506], ["O", 0.2339, 0.3081, 0.8294], ["O", 0.1501, 0.0822, 0.4199], ["Si", 0.3944, 0.0185, 0.9153], ["Si", 0.6946, 0.2475, 0.7931], ["Si", 0.9513, 0.5382, 0.7289], ["O", 0.1924, 0.8112, 0.9045], ["O", 0.4776, 0.1307, 0.9116], ["O", 0.0458, 0.1152, 0.9009], ["Si", 0.2159, 0.4258, 0.6941], ["O", 0.8163, 0.4103, 0.8704], ["O", 0.1662, 0.9902, 0.6757], ["O", 0.9739, 0.4371, 0.7595], ["Si", 0.8673, 0.509, 0.8435], ["Si", 0.6846, 0.6273, 0.5596], ["Si", 0.5761, 0.2832, 0.5296], ["O", 0.3668, 0.9921, 0.9584], ["O", 0.8422, 0.6098, 0.7427], ["Si", 0.3228, 0.6387, 0.5088], ["Si", 0.9696, 0.2279, 0.8914], ["O", 0.613, 0.5799, 0.4323], ["O", 0.9315, 0.2661, 0.6477], ["O", 0.062, 0.1019, 0.9885], ["O", 0.2956, 0.0033, 0.7348], ["O", 0.3145, 0.3287, 0.4986], ["O", 0.6027, 0.3221, 0.7709], ["O", 0.8842, 0.409, 0.5305], ["Si", 0.449, 0.6641, 0.9242], ["Si", 0.2967, 0.5071, 0.766], ["Si", 0.1167, 0.2341, 0.8226], ["O", 0.2451, 0.5139, 0.8073], ["O", 0.6556, 0.2793, 0.9085], ["O", 0.1847, 0.4617, 0.8799], ["Si", 0.0466, 0.8482, 0.5776], ["O", 0.9304, 0.9531, 0.4452], ["Si", 0.404, 0.4124, 0.9326], ["Ge", 0.1408, 0.5391, 0.8408], ["Si", 0.1736, 0.1166, 0.8831], ["O", 0.7721, 0.8218, 0.8513], ["O", 0.2787, 0.6328, 0.7478], ["O", 0.1058, 0.7277, 0.5688], ["O", 0.4069, 0.3977, 0.4351], ["O", 0.9777, 0.3226, 0.9232], ["O", 0.8856, 0.1058, 0.5975], ["O", 0.97, 0.8076, 0.8914], ["O", 0.472, 0.5304, 0.9346], ["Si", 0.8467, 0.7518, 0.8824], ["O", 0.1548, 0.1091, 0.8375], ["O", 0.5986, 0.1562, 0.514], ["Si", 0.1887, 0.657, 0.7142], ["O", 0.3216, 0.3598, 0.6773], ["O", 0.5709, 0.7132, 0.9108], ["Si", 0.5791, 0.0077, 0.7835], ["O", 0.657, 0.1184, 0.7871], ["O", 0.2963, 0.7335, 0.4782], ["O", 0.943, 0.259, 0.719], ["O", 0.6432, 0.8945, 0.9509], ["O", 0.057, 0.6281, 0.7264], ["O", 0.3555, 0.6682, 0.8909], ["O", 0.4283, 0.1642, 0.6955], ["Si", 0.6373, 0.1088, 0.4728], ["O", 0.2777, 0.9729, 0.6117], ["O", 0.0949, 0.1197, 0.6208], ["O", 0.0539, 0.7289, 0.9583], ["O", 0.33, 0.1402, 0.4557], ["O", 0.0923, 0.9434, 0.5488], ["Si", 0.5468, 0.4223, 0.7468], ["O", 0.6117, 0.1576, 0.9729], ["O", 0.7761, 0.0916, 0.4737], ["O", 0.8572, 0.7118, 0.459], ["O", 0.7868, 0.7436, 0.9232], ["O", 0.3878, 0.741, 0.6152], ["O", 0.5213, 0.0112, 0.7419], ["O", 0.401, 0.5113, 0.5958], ["O", 0.2087, 0.5784, 0.5249], ["O", 0.6389, 0.5246, 0.7483], ["O", 0.2204, 0.2394, 0.8975], ["O", 0.566, 0.998, 0.4601], ["O", 0.1091, 0.3555, 0.679], ["O", 0.0227, 0.279, 0.8525], ["O", 0.07, 0.9426, 0.943], ["O", 0.7224, 0.955, 0.575], ["O", 0.2901, 0.4092, 0.9557], ["O", 0.9876, 0.0802, 0.5028], ["Si", 0.5644, 0.2125, 0.9332], ["O", 0.7689, 0.5349, 0.5816], ["O", 0.9131, 0.9073, 0.9925], ["O", 0.4799, 0.9904, 0.8156], ["O", 0.1607, 0.682, 0.849], ["O", 0.8568, 0.6267, 0.8654], ["O", 0.3897, 0.9352, 0.6817], ["O", 0.7284, 0.7501, 0.5472], ["O", 0.6591, 0.1056, 0.639], ["Si", 0.1555, 0.9973, 0.6303], ["O", 0.8272, 0.269, 0.7816], ["O", 0.6754, 0.2734, 0.8369], ["O", 0.184, 0.9788, 0.484], ["O", 0.3282, 0.931, 0.4293], ["O", 0.5722, 0.6445, 0.5841], ["Ge", 0.7479, 0.0623, 0.6071], ["O", 0.2151, 0.5605, 0.6821], ["O", 0.3875, 0.3751, 0.8886], ["Si", 0.8832, 0.0092, 0.4832], ["O", 0.3994, 0.5384, 0.4905], ["Ge", 0.4045, 0.3622, 0.5949], ["O", 0.6455, 0.6833, 0.9793], ["Si", 0.9624, 0.6284, 0.4661], ["Si", 0.741, 0.5819, 0.7722], ["Si", 0.9728, 0.0106, 0.9671], ["O", 0.4866, 0.3141, 0.9538], ["Si", 0.982, 0.1947, 0.6126], ["O", 0.2658, 0.324, 0.5801], ["Ge", 0.417, 0.8996, 0.6146], ["O", 0.8239, 0.4807, 0.9466], ["O", 0.5509, 0.7933, 0.8376], ["Si", 0.4537, 0.8875, 0.8456], ["O", 0.835, 0.9142, 0.5116], ["O", 0.9358, 0.4986, 0.4511], ["Si", 0.4341, 0.6453, 0.5864], ["O", 0.0032, 0.2892, 0.5809], ["O", 0.0433, 0.5114, 0.5684], ["O", 0.4716, 0.3, 0.6341], ["O", 0.6987, 0.6938, 0.7931], ["O", 0.862, 0.0745, 0.9524], ["O", 0.2708, 0.0307, 0.895]]}, "definitions": "The barrier for holes is the channel's valence edge less the insulator's, and that for electrons is the insulator's conduction edge less the channel's. By our own rule, the glass's valence edge passes over one filled level for every 20 anions, which in oxides usually puts it 0.2 to 0.7 eV under the highest, and with nitrogen can put it further. Its conduction edge passes over up to as many empty levels that are spread over fewer than ten atoms.", "run_times": ["r²SCAN and HSE06 on the channel's crystal in our DFT code (8 atoms): 279 s on 16 vCPUs (AMD EPYC).", "melt, quench and vibrations of the glass with PET-MAD, 6 runs (117 atoms): 914 to 1,904 s each on 4 vCPUs (AMD EPYC, Intel Xeon).", "r²SCAN relaxation of the glass in our DFT code, 6 runs (117 atoms): 102 to 720 s each on 16 vCPUs (AMD EPYC, Intel Xeon).", "levels of the glass in our DFT code, once with HSE06 and twice with dielectric-dependent PBE0, 6 runs (117 atoms): 226 to 558 s each on 16 vCPUs (AMD EPYC, Intel Xeon).", "melt and quench of the insulator on the channel with PET-MAD, 10 runs (259 atoms): 670 to 1,836 s each on 16 vCPUs (AMD EPYC, Intel Xeon).", "r²SCAN relaxation of the stack in our DFT code, 10 runs (259 atoms): 249 to 526 s each on 16 vCPUs (AMD EPYC, Intel Xeon)."]}